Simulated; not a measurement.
{"formula": "NaSbTeS", "space_group": "R3m", "property": "effective masses", "method": {"name": "r²SCAN+rVV10 without spin–orbit coupling or phonons, as the bare bands' conductivity masses, averaged over each edge's carriers at 300 K", "program": "The DFT code and BoltzTraP2 26.3.1", "known_error": "In our tests against HSE06 with spin–orbit coupling, r²SCAN's mean masses were 8% off for the electrons of 12 semiconductors and 13% off for the holes of nine, which were mostly too light."}, "notes": ["A carrier's mass is the harmonic mean over directions.", "The distance to the next band is the least at one k-point, among the states within 0.1 eV of the edge.", "Spin–orbit coupling on its heavy atoms can change the masses markedly.", "Coordinates of k are in the reciprocal axes of the conventional cell.", "The remaining notes are on the crystal's structure and ground state.", "The gap in r²SCAN+rVV10 is typically 20 to 30% too narrow, by our tests.", "With spin–orbit coupling a gap in r²SCAN+rVV10 is usually too narrow, so it needn't be nearer the real one than the gap without."], "structure": {"cell": {"a": 4.162, "c": 21.269}, "sites": [["Na", "3a", 0, 0, 0], ["Sb", "3a", 0, 0, 0.4766], ["Te", "3a", 0, 0, 0.229], ["S", "3a", 0, 0, 0.7395]], "relaxed_in": "r²SCAN+rVV10", "starting_structure": "a calculated one from the Alexandria database"}, "values": {"electron_mass_mₑ": 0.22, "electron_masses_by_direction_mₑ": {"in the ab plane": 0.15, "along c": 1.5}, "electron_density_of_states_mass_mₑ": 0.32, "effective_density_of_conduction_states_at_300_K_per_cm3": 4.5e+18, "conduction_bottom_at": "zone-boundary point k = (0, 0, 1.5)", "distance_to_the_next_conduction_band_eV": 0.69, "hole_mass_mₑ": 0.72, "hole_masses_by_direction_mₑ": {"in the ab plane": 0.56, "along c": 1.6}, "hole_density_of_states_mass_mₑ": 3.9, "effective_density_of_valence_states_at_300_K_per_cm3": 1.9e+20, "valence_top_at": "near k = (0.16, 0.16, 0)", "distance_to_the_next_valence_band_eV": 0.6}, "ground_state": {"method": "r²SCAN+rVV10", "program": "dft", "energy_above_hull_meV_per_atom": 41, "magnetic_order": "none"}, "run_times": {"this_property": ["r²SCAN+rVV10 single point with band energies, 7 runs (4 atoms, 108 k-points): from 5 s (bands at 1 k-point) to 20 s (bands at 293 k-points) on 4 vCPUs (Intel Xeon), summing to 1.7 min.", "BoltzTraP2, band interpolation and Boltzmann transport (4 atoms, 2 bands, 808 irreducible k-points): 36 s on 4 vCPUs (Intel Xeon).", "Together these used 9.3 vCPU-minutes."]}}